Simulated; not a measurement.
{"stack_from_the_bottom_up": "Ta-terminated rock-salt TaN(111) | Si-terminated CoSi2(111)", "subject": "The electrical resistance and the adhesion of a clean, sharp join of two conductors, as at the floor of a via in a chip's wiring.", "series": ["Sharp joins of CoSi2 and rock-salt TaN (what changes is their faces or their orientation, and with those the strains of the match)", "Sharp joins with Ta-terminated rock-salt TaN(111) (what changes is the other conductor, and with it the match of the lattices)", "Sharp joins with Si-terminated CoSi2(111) (what changes is the other conductor, and with it the match of the lattices)"], "method": {"structure": "Plane-wave PAW r²SCAN in our DFT code, at 0 K, with a smooth cutoff centred on 510 eV and no spin–orbit coupling. The slab has 212 atoms and 109 Å², with vacuum beyond it and a dipole correction. Its crystals share one plane lattice, at which each bulk was relaxed along the normal. Each lead's outer planes keep that bulk's spacing, and the upper ones move as one block. The rest was relaxed with 8 k-points in the plane and 0.2 eV of Gaussian smearing, without spin.", "search": "The learned potentials PET-MAD-XS and PET-MAD proposed forms, in 630 relaxations and short anneals. Those varied each crystal's translation and twin, and the number of each lead's atoms at its face (by whole formula units), which come from or go to its bulk. 2 of 2 independent searches ended within 0.01 J/m² of PET-MAD's lowest. r²SCAN relaxed 6 forms, and the lowest that kept both leads' crystals whole is given. The faces, their terminations and orientation, and the repeat were chosen, and not searched. The interfaces were kept sharp, so mixing and reaction weren't tried. A separate search, which let N move, follows the structure.", "resistance": "Landauer transmission at zero bias between two semi-infinite perfect crystals, from plane-wave PAW DFT in our DFT code, in r²SCAN, PBEsol and LAK (the meta-GGA of Lebeda, Aschebrock and Kümmel), all on one structure. The junction's potential comes from a slab of 410 atoms, with about 15 Å or more of each crystal, k-points that span 38 Å or more, a Gaussian smearing of 0.1 eV and no search for lower electronic states. Each crystal's potential comes from a bulk run of its own. The plane waves fade out smoothly around 510 eV in r²SCAN, 480 eV in PBEsol and 570 eV in LAK. The conductance per area, G, is averaged over the electrons' energies at 300 K, with the atoms at rest, and is summed over 52 inequivalent k-points in r²SCAN, on a fixed mesh of 10×10. With G₁ and G₂ the perfect crystals' ballistic conductances, the specific resistance is 1/G − (1/G₁ + 1/G₂)/2, a formula that takes the arriving electrons' directions to be randomised. 1 fΩ m² is 10⁻¹⁵ Ω m².", "adhesion": "The work of adhesion parts two materials. A bare lead is left with a perfect, pure face, for which any atoms come from or go to its bulk. Each half keeps the stack's plane lattice, and was shaken and relaxed by r²SCAN, with no search for reconstructions. The energies are single points with 16 k-points and 0.15 eV of smearing, extrapolated to none, each with a search for lower electronic states, which tries other magnetic orders in r²SCAN only. PBEsol and RPBE use r²SCAN's structures, scaled evenly to their own mean volume of the two leads."}, "checks_and_errors": {"resistance": "This method missed its lab check. On sharp joins of 27 pairs of elemental metals, the main method differed from the resistances measured in cold, mostly sputtered multilayers by a factor of 1.8 on average, with 16 too high, and several off by over threefold. A magnet counted by a quarter of the sum of its two spins' resistances. Without the 4 pairs that mix most in those samples the mean factor was 1.6. Where two pairs' measurements differ by over 75%, it ordered them rightly 83% of the time. Through a layer of h-BN it was many orders of magnitude under the one measurement, whose transferred sheet may not have been in clean contact. We found no usable measurement for a conducting liner, a residue or a compound's join. As a second code, SIESTA with TBtrans repeated 88 of our smaller junctions in PBEsol, on the same structures and by the same formula. Of those, 53 had a liner or residue, and 81 were drawn at random. It gave no result on 2 more. It hadn't finished 2 more. Our DFT code's whole resistance differed from SIESTA's by a median 1.9%, and by at most 17%.", "adhesion": "Works of adhesion missed our lab check, on 12 similar pairs, nearly all with Cu. Clean cells at 0 K differed from the measurements, most of which were made hot, by 99% of their size on average (10 too high).", "our_tests_of_these_stacks": "In 12 stacks, longer leads with refined k-points moved the resistance by under 4%, but by 9% through graphene. In eight, denser k-points moved the work by under 1%. Relaxing 4 Å more of each lead moved the work by up to 3%, and the resistance by up to 4% in six joins and by 5, 9 and 21% through three crystalline films. In 12 joins drawn at random, a search of twice the effort from another seed found a form over 0.01 J/m² lower once, by 0.02 J/m². Another orientation can change both values far more. ", "limits": "A real join is often rough, mixed or contaminated. A small repeat has no widely spaced misfit dislocations, and fixes the crystals' orientation and strain. Rock-salt TaN is an exception to that test of the relaxed depth. The given work keeps TaN's Ta face ideal, both in the stack and bare, though the bare face is only a local minimum. "}, "layers_in_r²SCAN": {"lower TaN": {"crystal": "rock salt", "surface_cells": 13, "principal_strains_in_the_plane_percent": [0.3, 0.3], "strain_along_the_normal_percent": -0.4}, "upper CoSi2": {"crystal": "fluorite", "surface_cells": 9, "principal_strains_in_the_plane_percent": [-0.3, -0.3], "strain_along_the_normal_percent": 0.2, "least_angle_between_its_closest_rows_of_metal_or_Si_atoms_and_those_of_the_crystal_below_deg": 14}, "atoms_added_to_the_lower_and_the_upper_lead's_perfect_face": [0, 0]}, "resistance": {"by_method": {"r²SCAN": {"conductance_per_fOhm_m2": 0.3383, "perfect_crystal's_ballistic_conductance_per_fOhm_m2": {"lower TaN": 1.67, "upper CoSi2": 0.831}, "percent_of_channels_reflected": {"lower TaN": 79.8, "upper CoSi2": 59.3}, "percent_that_must_reflect_for_want_of_a_channel_at_the_same_wavevector_of_this_cell": {"lower TaN": 51.0, "upper CoSi2": 1.0}, "change_in_the_resistance_on_every_other_k_point_percent": -0.6}, "PBEsol": {"conductance_per_fOhm_m2": 0.3551, "perfect_crystal's_ballistic_conductance_per_fOhm_m2": {"lower TaN": 1.68, "upper CoSi2": 0.844}, "percent_of_channels_reflected": {"lower TaN": 78.8, "upper CoSi2": 57.9}, "percent_that_must_reflect_for_want_of_a_channel_at_the_same_wavevector_of_this_cell": {"lower TaN": 50.0, "upper CoSi2": 0.0}, "change_in_the_resistance_on_every_other_k_point_percent": 0.6}, "LAK": {"conductance_per_fOhm_m2": 0.3293, "perfect_crystal's_ballistic_conductance_per_fOhm_m2": {"lower TaN": 1.67, "upper CoSi2": 0.821}, "percent_of_channels_reflected": {"lower TaN": 80.3, "upper CoSi2": 59.9}, "percent_that_must_reflect_for_want_of_a_channel_at_the_same_wavevector_of_this_cell": {"lower TaN": 51.0, "upper CoSi2": 0.0}, "change_in_the_resistance_on_every_other_k_point_percent": -0.8}, "PBEsol+SOC": {"no_result": "It ran out of memory."}}, "range_across_methods_as_percent_of_their_mean": 10.0, "what_it_adds_to_a_via_of_10_by_10_nm_in_r²SCAN_ohm": 20.6, "specific_resistance_if_the_join_scattered_every_electron_at_random_from_r²SCAN's_leads_fOhm_m2": 0.9, "from_a_separate_search_with_only_the_TaN's_outer_two_planes_free": {"form": "It's that search's lowest form with whole leads, and its interface may differ from the given form's.", "atoms_added_to_the_lower_and_the_upper_lead's_perfect_face": [0, 0]}}, "adhesion": {"lower TaN | upper CoSi2": {"work_of_adhesion_J_m2": {"r²SCAN": 4.01, "PBEsol": 4.17, "RPBE": 3.41}, "work_functions_of_the_parted_faces_in_r²SCAN_eV": {"lower half": 4.95, "upper half": 5.17}}}, "other_low_forms": [{"r²SCAN_energy_over_the_given_form_J_m2": 0.007}], "with_copper_for_comparison": {"Ta-terminated rock-salt TaN(111) | Cu(111)": {"work_of_adhesion_J_m2": {"r²SCAN": 3.99, "PBEsol": 4.25, "RPBE": 3.27}, "notes": ["These values are for the TaN's ideal Ta face. The lowest form that we found with N moved out from beneath such a face (2 N, where each plane has 9 sites) is 0.26 J/m² lower in r²SCAN (6% of that interface's work). Its resistance in fΩ m² is 1.72 in r²SCAN, 1.6 in PBEsol and 1.77 in LAK. Parting that form where it has such N takes 3.04 J/m² in r²SCAN, counted to bare TaN that keeps the moved N, and not to the ideal bare face, which mostly lies higher.", "It's that search's lowest form with whole leads, and its interface may differ from the given form's."]}, "Cu(111) | Si-terminated CoSi2(111)": {"work_of_adhesion_J_m2": {"r²SCAN": 2.65, "PBEsol": 2.8, "RPBE": 1.95}}}, "bonds_and_charges_in_r²SCAN": {"lower TaN | upper CoSi2": {"spacing_of_the_two_first_layers_A": 2.02, "their_ranges_of_heights_A": [0.71, 0.15], "pairs_of_the_two_materials": {"N-Si": {"shortest_A": 3.18}, "N-Co": {"shortest_A": 3.54}, "Ta-Si": {"shortest_A": 2.43, "within_3.07_A": {"per_nm2": 25.6, "mean_A": 2.74}}, "Ta-Co": {"shortest_A": 2.76, "within_3.3_A": {"per_nm2": 20.1, "mean_A": 2.99}}}, "atoms_at_the_interface": {"lower TaN": {"Ta": {"atoms": 13, "mean_bader_charge_e": 1.31}}, "upper CoSi2": {"Si": {"atoms": 9, "mean_bader_charge_e": 0.02}}}}, "the leads' deeper relaxed planes": {"lower TaN": {"N": {"atoms": 26, "mean_bader_charge_e": -1.82}, "Ta": {"atoms": 26, "mean_bader_charge_e": 1.82}}, "upper CoSi2": {"Si": {"atoms": 27, "mean_bader_charge_e": 0.56}, "Co": {"atoms": 9, "mean_bader_charge_e": -1.17}}}, "net_bader_charge_e_per_nm2": {"lower TaN": 5.0, "upper CoSi2": -5.0}}, "notes": ["These values are for the TaN's ideal Ta face. The lowest form that we found with N moved out from beneath such a face (3 N, where each plane has 13 sites) is 0.17 J/m² lower in r²SCAN (4% of that interface's work). Its resistance in fΩ m² is 2.32 in r²SCAN, 2.17 in PBEsol and 2.42 in LAK. Parting that form where it has such N takes 2.98 J/m² in r²SCAN, counted to bare TaN that keeps the moved N, and not to the ideal bare face, which mostly lies higher."], "structure": {"about": "The relaxed slab. Its first 39 atoms and its next 54 are perfect crystal, which the lower and the upper lead continue.", "cell_A": [[11.2426, 0.0, 0.0], [-5.6213, 9.7364, 0.0], [0.0, 0.0, 35.0]], "atoms_A": [["N", 7.351, 3.745, 9.028], ["N", 6.486, 6.741, 9.028], ["N", 0.0, 0.0, 9.028], ["N", -0.865, 2.996, 9.028], ["N", -1.73, 5.992, 9.028], ["N", -2.594, 8.987, 9.028], ["N", 2.162, 2.247, 9.028], ["N", 1.297, 5.243, 9.028], ["N", 0.432, 8.238, 9.028], ["N", 5.189, 1.498, 9.028], ["N", 4.324, 4.494, 9.028], ["N", 3.459, 7.49, 9.028], ["N", 8.216, 0.749, 9.028], ["Ta", 5.621, 3.245, 7.764], ["Ta", 4.756, 6.241, 7.764], ["Ta", 3.892, 9.237, 7.764], ["Ta", 8.648, 2.497, 7.764], ["Ta", 7.783, 5.492, 7.764], ["Ta", -4.324, 8.488, 7.764], ["Ta", 0.432, 1.748, 7.764], ["Ta", -0.432, 4.743, 7.764], ["Ta", -1.297, 7.739, 7.764], ["Ta", 3.459, 0.999, 7.764], ["Ta", 2.594, 3.994, 7.764], ["Ta", 1.73, 6.99, 7.764], ["Ta", 6.486, 0.25, 7.764], ["N", 6.054, 4.993, 6.5], ["N", 5.189, 7.989, 6.5], ["N", 9.945, 1.248, 6.5], ["N", -2.162, 4.244, 6.5], ["N", -3.027, 7.24, 6.5], ["N", 1.73, 0.499, 6.5], ["N", 0.865, 3.495, 6.5], ["N", 0.0, 6.491, 6.5], ["N", -0.865, 9.487, 6.5], ["N", 3.892, 2.746, 6.5], ["N", 3.027, 5.742, 6.5], ["N", 2.162, 8.738, 6.5], ["N", 6.919, 1.997, 6.5], ["Si", 1.05, 6.882, 23.437], ["Si", -2.698, 6.882, 23.437], ["Si", 4.797, 6.882, 23.437], ["Si", 8.545, 0.391, 23.437], ["Si", 4.797, 0.391, 23.437], ["Si", 1.05, 0.391, 23.437], ["Si", -0.824, 3.636, 23.437], ["Si", 6.671, 3.636, 23.437], ["Si", 2.924, 3.636, 23.437], ["Co", 1.05, 4.718, 24.211], ["Co", -2.698, 4.718, 24.211], ["Co", 4.797, 4.718, 24.211], ["Co", 2.924, 7.963, 24.211], ["Co", -0.824, 7.963, 24.211], ["Co", -4.571, 7.963, 24.211], ["Co", -0.824, 1.473, 24.211], ["Co", 6.671, 1.473, 24.211], ["Co", 2.924, 1.473, 24.211], ["Si", -0.824, 5.8, 24.985], ["Si", 6.671, 5.8, 24.985], ["Si", 2.924, 5.8, 24.985], ["Si", 1.05, 9.045, 24.985], ["Si", -2.698, 9.045, 24.985], ["Si", 4.797, 9.045, 24.985], ["Si", 8.545, 2.554, 24.985], ["Si", 4.797, 2.554, 24.985], ["Si", 1.05, 2.554, 24.985], ["Si", 2.924, 7.963, 26.513], ["Si", -0.824, 7.963, 26.513], ["Si", -4.571, 7.963, 26.513], ["Si", -0.824, 1.473, 26.513], ["Si", 6.671, 1.473, 26.513], ["Si", 2.924, 1.473, 26.513], ["Si", 1.05, 4.718, 26.513], ["Si", -2.698, 4.718, 26.513], ["Si", 4.797, 4.718, 26.513], ["Co", 2.924, 5.8, 27.287], ["Co", -0.824, 5.8, 27.287], ["Co", 6.671, 5.8, 27.287], ["Co", 4.797, 9.045, 27.287], ["Co", 1.05, 9.045, 27.287], ["Co", -2.698, 9.045, 27.287], ["Co", 1.05, 2.554, 27.287], ["Co", 8.545, 2.554, 27.287], ["Co", 4.797, 2.554, 27.287], ["Si", 1.05, 6.882, 28.061], ["Si", -2.698, 6.882, 28.061], ["Si", 4.797, 6.882, 28.061], ["Si", 8.545, 0.391, 28.061], ["Si", 4.797, 0.391, 28.061], ["Si", 1.05, 0.391, 28.061], ["Si", -0.824, 3.636, 28.061], ["Si", 6.671, 3.636, 28.061], ["Si", 2.924, 3.636, 28.061], ["Ta", 3.843, 9.385, 15.329], ["Ta", 8.586, 2.512, 15.525], ["Ta", 7.62, 5.443, 15.204], ["Ta", -4.406, 8.656, 15.201], ["Ta", 0.43, 1.857, 15.407], ["Ta", -0.575, 4.745, 15.318], ["Ta", -1.443, 7.716, 15.195], ["Ta", 3.539, 1.001, 15.209], ["Ta", 2.7, 3.954, 15.832], ["Ta", 1.451, 6.891, 15.834], ["Ta", 6.489, 0.207, 15.379], ["Ta", 5.663, 3.319, 15.34], ["Ta", 4.582, 6.575, 15.9], ["N", 9.897, 1.398, 14.087], ["N", -2.214, 4.127, 14.054], ["N", -3.241, 7.228, 14.087], ["N", 1.734, 0.719, 14.078], ["N", 1.011, 3.576, 14.372], ["N", 0.042, 6.626, 14.173], ["N", -0.758, 9.381, 14.053], ["N", 3.762, 2.89, 14.22], ["N", 2.879, 5.828, 14.465], ["N", 2.034, 8.581, 14.335], ["N", 6.96, 1.919, 14.085], ["N", 5.588, 5.369, 14.566], ["N", 5.136, 7.939, 14.141], ["Ta", 8.163, 0.596, 12.869], ["Ta", 7.279, 3.77, 12.899], ["Ta", 6.418, 6.482, 12.9], ["Ta", 11.187, 0.024, 12.984], ["Ta", -0.696, 3.025, 12.853], ["Ta", -1.737, 5.99, 12.996], ["Ta", -2.641, 9.027, 12.976], ["Ta", 1.995, 2.391, 12.796], ["Ta", 1.152, 5.208, 13.051], ["Ta", 0.54, 8.265, 12.719], ["Ta", 5.082, 1.535, 12.997], ["Ta", 4.502, 4.482, 12.996], ["Ta", 3.367, 7.639, 13.002], ["N", 8.677, 2.47, 11.82], ["N", 7.841, 5.5, 11.565], ["N", -4.364, 8.402, 11.811], ["N", 0.408, 1.616, 11.501], ["N", -0.501, 4.849, 11.568], ["N", -1.375, 7.718, 11.737], ["N", 3.413, 1.023, 11.616], ["N", 2.641, 4.168, 11.83], ["N", 1.848, 6.857, 11.684], ["N", 6.352, 0.394, 11.593], ["N", 5.579, 3.145, 11.599], ["N", 4.634, 6.295, 11.689], ["N", 3.987, 9.235, 11.555], ["Ta", 7.096, 2.026, 10.331], ["Ta", 5.952, 4.995, 10.374], ["Ta", 5.319, 7.985, 10.348], ["Ta", 9.812, 1.387, 10.318], ["Ta", -2.213, 4.073, 10.334], ["Ta", -3.043, 7.363, 10.326], ["Ta", 1.706, 0.285, 10.346], ["Ta", 0.934, 3.529, 10.406], ["Ta", 0.065, 6.622, 10.405], ["Ta", -0.912, 9.368, 10.33], ["Ta", 3.784, 2.889, 10.364], ["Ta", 3.045, 5.608, 10.333], ["Ta", 2.108, 8.743, 10.407], ["Si", -2.624, 4.579, 17.382], ["Si", 4.732, 4.599, 17.534], ["Si", 0.943, 4.779, 17.511], ["Si", -0.651, 8.171, 17.443], ["Si", 6.728, 7.679, 17.429], ["Si", 2.995, 8.049, 17.518], ["Si", 6.755, 1.613, 17.438], ["Si", 2.639, 1.517, 17.412], ["Si", 10.24, 1.47, 17.437], ["Co", 8.544, 2.565, 18.288], ["Co", 4.624, 2.448, 17.809], ["Co", 0.922, 2.627, 18.031], ["Co", -0.834, 5.98, 17.813], ["Co", 6.627, 5.608, 18.002], ["Co", 2.888, 5.807, 18.001], ["Co", 1.155, 9.123, 18.073], ["Co", -2.72, 9.026, 17.657], ["Co", 4.942, 8.964, 17.853], ["Si", 6.615, 3.553, 18.923], ["Si", 2.852, 3.618, 18.868], ["Si", -0.871, 3.717, 18.916], ["Si", -2.714, 6.841, 18.811], ["Si", 4.809, 6.838, 18.86], ["Si", 1.046, 6.939, 18.875], ["Si", 4.773, 0.402, 18.836], ["Si", 1.029, 0.384, 18.837], ["Si", 8.612, 0.398, 18.938], ["Si", -0.833, 5.843, 20.321], ["Si", 6.658, 5.752, 20.361], ["Si", 2.907, 5.799, 20.362], ["Si", 1.065, 9.067, 20.399], ["Si", -2.712, 9.034, 20.262], ["Si", 4.824, 9.02, 20.332], ["Si", 8.535, 2.555, 20.522], ["Si", 4.743, 2.53, 20.325], ["Si", 1.004, 2.565, 20.38], ["Co", -0.832, 3.701, 21.156], ["Co", 6.6, 3.598, 21.156], ["Co", 2.905, 3.629, 21.111], ["Co", 1.035, 6.888, 21.119], ["Co", -2.721, 6.888, 21.064], ["Co", 4.796, 6.872, 21.105], ["Co", 8.591, 0.358, 21.167], ["Co", 4.765, 0.375, 21.084], ["Co", 1.061, 0.383, 21.084], ["Si", 8.496, 4.735, 21.918], ["Si", 4.763, 4.721, 21.92], ["Si", 1.058, 4.735, 21.92], ["Si", -0.849, 7.963, 21.912], ["Si", -4.575, 7.962, 21.913], ["Si", 2.923, 7.936, 21.917], ["Si", 6.659, 1.429, 21.921], ["Si", 2.912, 1.466, 21.916], ["Si", -0.795, 1.494, 21.919]]}, "forms_with_N_moved_into_an_interface": {"method": "A separate search moved N from the plane just beneath the Ta face into the interface, and left vacancies. An N counts as moved if it ends beyond the outer Ta plane's mean height. In 225 relaxations, the learned potentials PET-MAD-XS and PET-MAD varied how many moved, their places and the crystals' translation. r²SCAN relaxed their lowest form for 4 counts of moved N. N wasn't taken from deeper planes or dissolved in a neighbour, so a lower form may well exist, and no barrier was calculated. The single points, transmissions and partings are made as for the given form, and the last two only where this one is lower.", "r²SCAN_energy_over_the_lowest_ideal_form_on_the_relaxations'_k_points_J_m2": {"1 N": -0.07, "2 N": -0.1, "3 N": -0.17, "4 N": -0.14}, "the_lowest": {"form": "At lower TaN | upper CoSi2, 3 N, for a plane's 13, lie 1.0 to 1.1 Å beyond the mean height of the TaN's outer Ta plane, and 1.8 Å from the nearest atom (Si) of the other material.", "single_point_energy_over_the_given_form_J_m2": {"r²SCAN": -0.17, "PBEsol": -0.09, "RPBE": -0.15}, "work_of_adhesion_with_the_moved_N_left_on_the_TaN_J_m2": {"lower TaN | upper CoSi2": {"r²SCAN": 2.98, "PBEsol": 3.18, "RPBE": 2.38}}, "notes": ["Its work is counted to a bare face that keeps that N, whereas the given form's is counted to the ideal one. So it can be the smaller though this stack is lower, and a cut that takes the N from the TaN wasn't tried.", "The TaN's distortion and the other material's face can change too, so the changes in energy and resistance needn't be the moved N's alone."], "structure": {"about": "The relaxed slab. Its first 39 atoms and its next 54 are perfect crystal, which the lower and the upper lead continue.", "cell_A": [[11.2426, 0.0, 0.0], [-5.6213, 9.7364, 0.0], [0.0, 0.0, 35.0]], "atoms_A": [["N", 7.351, 3.745, 9.028], ["N", 6.486, 6.741, 9.028], ["N", 0.0, 0.0, 9.028], ["N", -0.865, 2.996, 9.028], ["N", -1.73, 5.992, 9.028], ["N", -2.594, 8.987, 9.028], ["N", 2.162, 2.247, 9.028], ["N", 1.297, 5.243, 9.028], ["N", 0.432, 8.238, 9.028], ["N", 5.189, 1.498, 9.028], ["N", 4.324, 4.494, 9.028], ["N", 3.459, 7.49, 9.028], ["N", 8.216, 0.749, 9.028], ["Ta", 5.621, 3.245, 7.764], ["Ta", 4.756, 6.241, 7.764], ["Ta", 3.892, 9.237, 7.764], ["Ta", 8.648, 2.497, 7.764], ["Ta", 7.783, 5.492, 7.764], ["Ta", -4.324, 8.488, 7.764], ["Ta", 0.432, 1.748, 7.764], ["Ta", -0.432, 4.743, 7.764], ["Ta", -1.297, 7.739, 7.764], ["Ta", 3.459, 0.999, 7.764], ["Ta", 2.594, 3.994, 7.764], ["Ta", 1.73, 6.99, 7.764], ["Ta", 6.486, 0.25, 7.764], ["N", 6.054, 4.993, 6.5], ["N", 5.189, 7.989, 6.5], ["N", 9.945, 1.248, 6.5], ["N", -2.162, 4.244, 6.5], ["N", -3.027, 7.24, 6.5], ["N", 1.73, 0.499, 6.5], ["N", 0.865, 3.495, 6.5], ["N", 0.0, 6.491, 6.5], ["N", -0.865, 9.487, 6.5], ["N", 3.892, 2.746, 6.5], ["N", 3.027, 5.742, 6.5], ["N", 2.162, 8.738, 6.5], ["N", 6.919, 1.997, 6.5], ["Si", 7.119, 5.847, 23.56], ["Si", 3.371, 5.847, 23.56], ["Si", -0.376, 5.847, 23.56], ["Si", -2.25, 9.092, 23.56], ["Si", 5.245, 9.092, 23.56], ["Si", 1.497, 9.092, 23.56], ["Si", 5.245, 2.601, 23.56], ["Si", 1.497, 2.601, 23.56], ["Si", 8.992, 2.601, 23.56], ["Co", 7.119, 3.683, 24.334], ["Co", 3.371, 3.683, 24.334], ["Co", -0.376, 3.683, 24.334], ["Co", -2.25, 6.929, 24.334], ["Co", 5.245, 6.929, 24.334], ["Co", 1.497, 6.929, 24.334], ["Co", 5.245, 0.438, 24.334], ["Co", 1.497, 0.438, 24.334], ["Co", 8.992, 0.438, 24.334], ["Si", 5.245, 4.765, 25.107], ["Si", 1.497, 4.765, 25.107], ["Si", -2.25, 4.765, 25.107], ["Si", -4.124, 8.01, 25.107], ["Si", 3.371, 8.01, 25.107], ["Si", -0.376, 8.01, 25.107], ["Si", 3.371, 1.519, 25.107], ["Si", -0.376, 1.519, 25.107], ["Si", 7.119, 1.519, 25.107], ["Si", -2.25, 6.929, 26.636], ["Si", 5.245, 6.929, 26.636], ["Si", 1.497, 6.929, 26.636], ["Si", 5.245, 0.438, 26.636], ["Si", 1.497, 0.438, 26.636], ["Si", 8.992, 0.438, 26.636], ["Si", 7.119, 3.683, 26.636], ["Si", 3.371, 3.683, 26.636], ["Si", -0.376, 3.683, 26.636], ["Co", -2.25, 4.765, 27.41], ["Co", 5.245, 4.765, 27.41], ["Co", 1.497, 4.765, 27.41], ["Co", -0.376, 8.01, 27.41], ["Co", -4.124, 8.01, 27.41], ["Co", 3.371, 8.01, 27.41], ["Co", 7.119, 1.519, 27.41], ["Co", 3.371, 1.519, 27.41], ["Co", -0.376, 1.519, 27.41], ["Si", 7.119, 5.847, 28.183], ["Si", 3.371, 5.847, 28.183], ["Si", -0.376, 5.847, 28.183], ["Si", -2.25, 9.092, 28.183], ["Si", 5.245, 9.092, 28.183], ["Si", 1.497, 9.092, 28.183], ["Si", 5.245, 2.601, 28.183], ["Si", 1.497, 2.601, 28.183], ["Si", 8.992, 2.601, 28.183], ["Ta", 3.961, 9.155, 15.237], ["Ta", 8.663, 2.55, 15.469], ["Ta", 7.823, 5.5, 15.461], ["Ta", -4.224, 8.378, 15.549], ["Ta", 0.376, 1.688, 15.361], ["Ta", -0.354, 4.922, 15.429], ["Ta", -1.179, 7.87, 15.357], ["Ta", 3.407, 1.011, 15.374], ["Ta", 2.537, 4.015, 15.291], ["Ta", 1.818, 7.06, 15.183], ["Ta", 6.585, 0.368, 15.277], ["Ta", 5.542, 3.274, 15.445], ["Ta", 4.727, 6.198, 15.372], ["N", 9.955, 1.164, 16.391], ["N", -2.17, 4.3, 14.201], ["N", -3.071, 7.245, 14.108], ["N", 1.707, 0.446, 14.102], ["N", 0.803, 3.519, 14.148], ["N", 0.18, 6.761, 16.419], ["N", -0.815, 9.556, 14.085], ["N", 3.766, 2.692, 16.421], ["N", 3.035, 5.756, 14.018], ["N", 2.227, 8.759, 14.002], ["N", 6.933, 2.128, 14.171], ["N", 6.085, 5.041, 14.148], ["N", 5.308, 7.95, 14.135], ["Ta", 8.348, 0.851, 13.021], ["Ta", 7.294, 3.769, 12.869], ["Ta", 6.384, 6.819, 12.736], ["Ta", 11.131, 0.111, 12.931], ["Ta", -0.931, 2.891, 13.03], ["Ta", -1.549, 6.08, 13.063], ["Ta", -2.558, 8.989, 12.922], ["Ta", 2.317, 2.325, 13.014], ["Ta", 1.152, 5.363, 12.932], ["Ta", 0.43, 8.125, 12.941], ["Ta", 5.073, 1.642, 12.997], ["Ta", 4.296, 4.344, 13.013], ["Ta", 3.603, 7.523, 12.724], ["N", 8.645, 2.533, 11.569], ["N", 7.9, 5.559, 11.841], ["N", -4.244, 8.598, 11.638], ["N", 0.474, 1.851, 11.77], ["N", -0.471, 4.693, 11.634], ["N", -1.368, 7.772, 11.611], ["N", 3.454, 0.978, 11.612], ["N", 2.507, 4.046, 11.728], ["N", 1.806, 7.032, 11.58], ["N", 6.492, 0.309, 11.832], ["N", 5.614, 3.258, 11.547], ["N", 4.707, 6.037, 11.576], ["N", 3.827, 9.283, 11.536], ["Ta", 6.882, 1.859, 10.336], ["Ta", 6.222, 5.048, 10.38], ["Ta", 5.252, 7.928, 10.409], ["Ta", 10.049, 1.243, 10.352], ["Ta", -2.249, 4.383, 10.378], ["Ta", -3.089, 7.12, 10.344], ["Ta", 1.614, 0.655, 10.332], ["Ta", 0.907, 3.403, 10.32], ["Ta", -0.008, 6.556, 10.361], ["Ta", -0.687, 9.504, 10.344], ["Ta", 3.771, 2.817, 10.331], ["Ta", 2.99, 5.626, 10.328], ["Ta", 2.009, 8.897, 10.34], ["Si", 3.505, 3.823, 17.749], ["Si", -0.252, 3.594, 17.57], ["Si", 7.156, 3.736, 17.428], ["Si", 5.392, 7.175, 17.524], ["Si", 1.457, 6.75, 17.738], ["Si", -2.527, 7.033, 17.451], ["Si", 1.612, 0.482, 17.464], ["Si", 8.813, 0.418, 17.546], ["Si", 5.149, 0.195, 17.377], ["Co", 3.518, 1.558, 18.136], ["Co", -0.399, 1.48, 18.149], ["Co", 6.997, 1.541, 17.874], ["Co", 5.358, 4.935, 18.03], ["Co", 1.571, 4.659, 18.298], ["Co", -2.216, 4.773, 17.886], ["Co", -4.142, 8.181, 18.371], ["Co", 3.276, 7.986, 17.961], ["Co", -0.497, 7.794, 18.116], ["Si", 1.529, 2.496, 19.002], ["Si", 8.944, 2.62, 18.922], ["Si", 5.335, 2.699, 18.992], ["Si", 3.452, 5.911, 19.007], ["Si", -0.396, 5.7, 19.044], ["Si", 7.161, 5.928, 19.005], ["Si", 5.139, 9.105, 19.024], ["Si", 1.371, 9.043, 18.911], ["Si", -2.21, 9.13, 19.018], ["Si", 5.284, 4.806, 20.458], ["Si", 1.508, 4.731, 20.566], ["Si", -2.267, 4.749, 20.431], ["Si", -4.131, 8.039, 20.598], ["Si", 3.332, 8.018, 20.438], ["Si", -0.415, 7.954, 20.477], ["Si", 3.415, 1.521, 20.489], ["Si", -0.379, 1.513, 20.483], ["Si", 7.098, 1.513, 20.402], ["Co", 5.275, 2.639, 21.23], ["Co", 1.51, 2.558, 21.26], ["Co", 8.961, 2.593, 21.185], ["Co", 7.149, 5.845, 21.258], ["Co", 3.389, 5.863, 21.241], ["Co", -0.394, 5.796, 21.271], ["Co", -2.22, 9.109, 21.276], ["Co", 5.179, 9.088, 21.27], ["Co", 1.46, 9.091, 21.174], ["Si", 3.384, 3.686, 22.032], ["Si", -0.391, 3.635, 22.037], ["Si", 7.134, 3.687, 22.046], ["Si", 5.256, 6.924, 22.044], ["Si", 1.485, 6.926, 22.028], ["Si", -2.237, 6.93, 22.047], ["Si", 1.478, 0.415, 22.043], ["Si", 8.94, 0.45, 22.034], ["Si", 5.264, 0.47, 22.038]]}}}, "run_times": ["r²SCAN relaxation of a bulk crystal, in our DFT code, 2 runs (2 to 3 atoms): 5 to 6 s each on 8 vCPUs (AMD EPYC).", "r²SCAN relaxation of the bulk crystals on their common plane lattice, in our DFT code (2 atoms): 21 s on 16 vCPUs (AMD EPYC).", "search for the stack's forms with the learned potentials PET-MAD-XS and PET-MAD, 4 runs (212 atoms): 983 to 2,505 s each on 16 vCPUs (AMD EPYC, Intel Xeon).", "r²SCAN relaxation of the stack, in our DFT code, 10 runs (212 to 215 atoms): 494 to 11,202 s each on 32 vCPUs (AMD EPYC, Intel Xeon, Intel Xeon 6975P-C).", "r²SCAN relaxation of the stack, in our DFT code, 6 runs (212 to 215 atoms): 46 to 85 s each on one H100.", "r²SCAN single point of a strained bulk crystal, in our DFT code (3 atoms): 39 s on 16 vCPUs (Intel Xeon).", "r²SCAN single point, in our DFT code, 9 runs (104 to 212 atoms): 35 to 157 s each on one H100.", "r²SCAN relaxation of one of the parted halves, in our DFT code (104 atoms): 689 s on 16 vCPUs (Intel Xeon).", "r²SCAN single point, in our DFT code, in which at least one calculation stopped for want of memory, 2 runs: 711 to 734 s each on 16 vCPUs (AMD EPYC, Intel Xeon).", "PBEsol relaxation of a bulk crystal, in our DFT code (2 atoms): 12 s on 16 vCPUs (AMD EPYC).", "PBEsol relaxation of a bulk crystal, in our DFT code (3 atoms): 8 s on 8 vCPUs (AMD EPYC).", "PBEsol single point, in our DFT code, in which at least one calculation stopped for want of memory, 2 runs: 253 to 451 s each on 16 vCPUs (AMD EPYC, Intel Xeon).", "PBEsol single point, in our DFT code, 6 runs (104 to 212 atoms): 22 to 88 s each on one H100.", "RPBE relaxation of a bulk crystal, in our DFT code (2 atoms): 11 s on 16 vCPUs (AMD EPYC).", "RPBE relaxation of a bulk crystal, in our DFT code (3 atoms): 11 s on 8 vCPUs (AMD EPYC).", "RPBE single point, in our DFT code, in which at least one calculation stopped for want of memory, 2 runs: 256 to 395 s each on 16 vCPUs (AMD EPYC, Intel Xeon).", "RPBE single point, in our DFT code, 6 runs (104 to 212 atoms): 22 to 90 s each on one H100.", "r²SCAN relaxation of one of the parted halves, in our DFT code, 3 runs (104 to 108 atoms): 14 to 25 s each on one H100.", "r²SCAN transmission in our DFT code, 5 runs (371 to 410 atoms): 220 to 282 s each on one H100.", "PBEsol transmission in our DFT code, 3 runs (371 to 410 atoms): 213 to 249 s each on one H100.", "LAK transmission in our DFT code, 3 runs (371 to 410 atoms): 267 to 334 s each on one H100.", "transmission in our DFT code, with no result as it ran out of memory, 3 runs: 45 to 287 s each on one H100.", "PBEsol+SOC transmission in our DFT code, in which at least one calculation stopped for want of memory, 3 runs: 3 to 9 s each on 32 vCPUs (AMD EPYC, AMD EPYC 9755, Intel Xeon).", "search for forms with N moved into an interface with the learned potentials PET-MAD-XS and PET-MAD (212 atoms): 869 s on 16 vCPUs (Intel Xeon).", "PBEsol+SOC transmission in our DFT code (371 atoms): 2,144 s on one H100."]}